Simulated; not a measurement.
{"formula": "YHf2Ru3", "space_group": "P4/mmm", "property": "plasma frequency and Fermi velocity", "method": {"name": "r²SCAN", "program": "The DFT code and BoltzTraP2 26.3.1", "known_error": "In our tests on 28 metals, its plasma frequencies missed the measured ones by 13% in the median and were mostly too high, most of all in the magnets Fe and FeSn, at 1.7 and 2.6 times the measured."}, "notes": ["BoltzTraP2 interpolated the bands from 192 irreducible k-points. The sums over the Fermi surface are at 300 K, without spin–orbit coupling. The plasma frequency is Drude's, unscreened. All electrons are taken to have one mean free path λ, which isn't calculated. Correlations that make electrons heavier are left out."], "values": {"plasma_frequency_eV": 5.14, "rms_fermi_velocity_1e5_m_per_s": 7.85, "resistivity_times_mean_free_path_1e-16_ohm_m2": 15.1, "lowest_plasma_frequency_eV": 4.97, "highest_plasma_frequency_eV": 5.22, "resistivity_times_mean_free_path_along_best_axis_1e-16_ohm_m2": 14.9, "resistivity_times_mean_free_path_along_worst_axis_1e-16_ohm_m2": 15.5}, "structure": {"cell": {"a": 3.266, "c": 9.955}, "sites": [["Y", "1a", 0, 0, 0], ["Hf", "2g", 0, 0, 0.3365], ["Ru", "1d", 0.5, 0.5, 0.5], ["Ru", "2h", 0.5, 0.5, 0.1849]], "relaxed_in": "r²SCAN", "starting_structure": "a calculated one from the Alexandria database"}, "ground_state": {"method": "r²SCAN", "program": "dft", "energy_above_hull_meV_per_atom": 0, "magnetic_order": "none"}, "notes_on_the_results": {"notes": ["The plasma frequency is 5.22 eV in the ab plane and 4.97 along c, with a root mean square of 5.14. On their own k-mesh, these sums have 0.29 states per eV and atom at the Fermi level.", "The resistivity times λ is 14.9 × 10⁻¹⁶ Ω m² in the ab plane and 15.5 along c, with a harmonic mean of 15.1."]}, "run_times": {"this_property": ["r²SCAN single point with band energies, 3 runs (6 atoms, 432 k-points): from 14 s (bands at 84 k-points) to 29 s (bands at 320 k-points) on 4 vCPUs (AMD EPYC), summing to 62 s.", "BoltzTraP2, band interpolation and Boltzmann transport, 2 runs (6 atoms, 5 bands): 8 s (192 irreducible k-points) and 9 s (84 irreducible k-points) on 4 vCPUs (AMD EPYC).", "Together these used 5.3 vCPU-minutes."]}}